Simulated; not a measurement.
{"reaction": "[SiO₂F₂]²⁻ + HF + H₂O ⇌ [SiF₃(OH)₃]²⁻", "what": "Exchange of hydroxide, oxide or water for HF, to give Si(IV) with 3 × fluoride, at a net charge of −2", "ligand": {"name": "fluoride", "as_a_neutral_molecule": "HF", "SMILES_without_its_movable_protons,_and_with_its_donors_numbered": "[F-:1]"}, "about": "An equilibrium in water at 25 °C and infinite dilution, of the sort that decides what wet etches, cleans and polishes dissolve and keep in solution. A complex here has one central atom, and is given in its lowest form found, with whatever number of bound waters that has. Ions and ligands are crossed to fill series, so many of these species would really precipitate, polymerise or react further, or form too slowly to be seen, and none of that is considered.", "series": ["Exchange of hydroxide, oxide or water for HF, to give M(IV) with 3 × fluoride, at a net charge of −2", "Exchange of hydroxide, oxide or water for L, with a charge of 0, to give Si(IV) with 3 × L, at a net charge of −2", "Exchange of hydroxide, oxide or water for HF, to give Si(IV) with n × fluoride, at a net charge of −2", "Exchange of hydroxide, oxide or water for HF, to give Si(IV) with 3 × fluoride, at a net charge of q"], "method": {"solvent": "There are two models of the water, both inside a continuum. The fuller one gives each solute 12 explicit outer waters, beyond any that are bound to its centre. The other has no outer waters. The continuum has no hydrogen bonds, and hydrates small or highly charged ions too weakly, so without outer waters a reaction that neutralises charge is often too favourable by many powers of ten.", "structures": "The learned potential OrbMol-v2, with a cheap continuum and corrections from DFT, searched the number of bound waters, the donors, the protons' places, the shape and the conformation. The lowest forms were then relaxed in B3LYP-D4 by PySCF, in C-PCM water with SMD's radii, with def2-SVP on H to F, def2-TZVP on heavier atoms (less the main groups' f functions), and diffuse functions on N, chalcogens and halogens. They were ranked by their free energy in ωB97M-V, the main method, less 8 kJ/mol for each bound water, which is our estimate of its gain from outer waters. The lowest was given outer waters, as were any close second and any likely form with one or two more bound waters, which may last only among outer ones. The lowest of those was then taken, by that method and the potential's vibrations, or by DFT's own where those were in doubt. It's used in every method. The model with no outer waters uses the form from which that cluster was begun, which needn't be its own lowest. Except under its clusters, a species is described below as it is with no outer waters.", "outer_waters": "The learned potential searched about 250 arrangements of the outer waters on that form, and B3LYP-D4 relaxed the whole of the likeliest cluster in which the solute keeps its protons and ligands. Its vibrations are from one-sided differences of DFT's forces, less the potential's estimate of their anharmonic error. A solute X has the chemical potential of X(H₂O)₁₂, less that of (H₂O)₁₂ at a twelfth of the liquid's concentration. One minimum so stands for the liquid's many arrangements. Bound waters may come off as it relaxes, which leaves more than 12 outer ones, and those further ones are subtracted at water's own chemical potential. The solute's conformation isn't searched again among the waters, so it may keep an inner hydrogen bond that they would really open. A free ligand, or an ion with only water's ligands, usually has the mean of two or three independent searches. Any CCSD(T) value with outer waters is ωB97M-V's, plus what CCSD(T) changes in the reaction without them, in which each proton is for this counted as H₃O⁺ less H₂O. There is none if a species has another form among the waters.", "free_energies": "All methods share the terms for nuclear motion: a rigid rotor with B3LYP-D4's unscaled harmonic vibrations, from differences of its forces, with Grimme's free-rotor entropy for modes under about 100 cm⁻¹. Small imaginary wavenumbers, which waters' nearly free turns often give, count as real. The terms include the spin's multiplicity and the symmetry number, which for a complex and its clusters is that of its donors on the nearest ideal polyhedron, halved if it's chiral and its ligand isn't. A linear complex has the whole molecule's, if that is larger. Other forms, conformers and orbital degeneracy aren't counted. Solutes are at 1 mol/L, and water is the pure liquid.", "energies": "Final energies are single points by PySCF, in the def2-TZVPD basis with density fitting, in SMD's continuum of water at 25 °C, with SMD18's radii for Br and I and at least 2 Å for each metal. Elements past Kr have def2's scalar-relativistic core potentials, and there is no other relativity, no spin–orbit coupling and no counterpoise correction. The second continuum is C-PCM, with 1.2 times the van der Waals radii (1.32 Å for H, and at least 2.4 Å for metals) and no surface tensions. The values in a vacuum are on the same structures. There most ions with two or more negative charges don't bind their last electrons, which only the basis holds in. CCSD(T) is a composite estimate of its basis limit in a vacuum, with ωB97M-V's solvation energy added: Hartree–Fock in quadruple zeta, MP2's correlation extrapolated from triple and quadruple zeta (both by PySCF), and Psi4's DLPNO-CCSD(T) less its local MP2 in triple zeta, with its normal cut-offs, but for a tight one on pairs and looser ones on triples. The bases are jun-cc-pV(n+d)Z for H, B to F and Al to Cl, cc-pwCVnZ for the d block, and aug-cc-pwCVnZ less its highest diffuse shell for the heavier p block, with core potentials from Cu on. The d block's outer cores and the heavier p block's d shells are correlated, and other cores are frozen. On 14 small reactions of ours, the local approximation was 0.014 eV (0.6% of their mean size) from canonical CCSD(T) on average, and at most 0.04 eV (3%), and bound every complex a little too weakly.", "water": "With outer waters, a water molecule's chemical potential is the step from (H₂O)₁₂ to (H₂O)₁₃, by the means of about 16 searches of each. Without them, it's that of one molecule in the continuum, at 55.34 mol/L.", "properties": "Charges, spins and Wiberg's bond orders are of ωB97M-V's orbitals in SMD, in intrinsic atomic orbitals that are built on the free atoms' Hartree–Fock orbitals. The frontier levels are that calculation's too, where the lowest empty one is often a diffuse state, and the dipole is about the centre of mass.", "tests": "Of 464 species that were searched again with twice the starts, 13 came out over 14 kJ/mol lower with outer waters, which is 2.5 powers of ten in a constant, and 13 as much higher. The largest fall was 25 kJ/mol. Of 925 searches of outer waters on ions that had several, 1 ended over 25 kJ/mol above their middle one, or the lower of two. Such a stray is left out, but wouldn't be noticed in a complex with a ligand, which nearly always has only one. In 189 reactions with no outer waters, ωB97M-V/def2-QZVPPD was 2.9 kJ/mol from the main method on average (4.2% of their free energies' mean size). In 189 reactions with no outer waters, ωB97M-V by Psi4 was 0.9 kJ/mol from the main method on average (1.3% of their free energies' mean size).", "runs": "The runs below include those on rival forms, whose warnings needn't apply to the forms that are used."}, "results": [{"model": "with 12 outer waters", "equation": "[SiO₂F₂]²⁻ + HF + H₂O ⇌ [SiF₃(OH)₃]²⁻", "known_error": "We found too few measured constants of this sort to check it. As a rough guide, this is the check of our binding constants. Against 553 binding constants that were measured, or follow from measured constants, ωB97M-V's values with 12 outer waters were 2.5 powers of ten off on average (50% of their mean size), with a mean error of +1.8.", "scatter": "Independent searches of one solute's outer waters scatter by about 6 kJ/mol, which here is a standard deviation of about 1.5 in the value.", "log₁₀ K of exchange": {"ωB97M-V": 4.6, "PBE0-D3(BJ)": -0.2, "r²SCAN-D4": 1.7, "CCSD(T)": 3.0}, "agreement": "The 4 methods differ in sign, and span 4.8, or 104% of ωB97M-V's value. They share the structures and the model of the water, whose errors aren't in that spread."}, {"model": "with no outer waters", "equation": "[SiO₂F₂]²⁻ + HF + H₂O ⇌ [SiF₃(OH)₃]²⁻", "known_error": "We found too few measured constants of this sort to check it. As a rough guide, this is the check of our binding constants. Against 553 binding constants that were measured, or follow from measured constants, ωB97M-V's values with no outer waters were 9.3 powers of ten off on average (185% of their mean size), with a mean error of +9.3.", "log₁₀ K of exchange": {"ωB97M-V": 11.5, "PBE0-D3(BJ)": 9.9, "r²SCAN-D4": 12.2, "LC-ωPBE-D3(BJ)": 10.9, "CCSD(T)": 9.9}, "agreement": "The 5 methods agree in sign, and span 2.3, or 20% of ωB97M-V's value. They share the structures and the model of the water, whose errors aren't in that spread.", "in_another_continuum": {"ωB97M-V in C-PCM": 15.2}}], "free_energy's_parts_kJ_per_mol": {"ωB97M-V energy in a vacuum": -236.3, "ωB97M-V SMD solvation": 97.9, "B3LYP-D4 nuclear motion, with spin and symmetry": 72.8, "total with no outer waters": -65.5, "ωB97M-V change to the model with outer waters": 39.2, "total with 12 outer waters": -26.3}, "species": [{"species": "[SiO₂F₂]²⁻", "spin": "singlet", "coordination_number": 4, "shape": "tetrahedral", "bonds_to_the_centre": [{"donor": "F", "B3LYP-D4_lengths_Å": [1.671, 1.671], "ωB97M-V_bond_orders": [0.52, 0.52]}, {"donor": "O", "B3LYP-D4_lengths_Å": [1.581, 1.581], "ωB97M-V_bond_orders": [1.04, 1.04]}], "ωB97M-V_charges_e": {"Si": 1.85, "F, on average": -0.65, "O, on average": -1.28}, "ωB97M-V_levels_eV": {"highest filled": -8.881, "lowest empty": 0.983}, "ωB97M-V_dipole_D": 5.22, "ωB97M-V_SMD_solvation_energy_kJ_per_mol": -978.4, "CCSD_T1_diagnostic": 0.0158, "B3LYP-D4_zero_point_energy_kJ_per_mol": 30.7, "symmetry_number": 2, "searched": {"relaxations by the learned potential": 264, "constitutions ranked by DFT": 6, "forms that DFT began to relax": 6}, "other_forms": [{"form": "[SiF₂(OH)₄]²⁻", "spin": "singlet", "shape": "octahedral", "donors": {"F": 2, "OH": 4}, "free_energy_above_it_with_no_outer_waters_kJ_per_mol": {"ωB97M-V": 6.1, "PBE0-D3(BJ)": 13.9, "r²SCAN-D4": 4.1, "LC-ωPBE-D3(BJ)": 10.3}}, {"form": "[SiOF₂(OH)₂]²⁻", "spin": "singlet", "shape": "trigonal bipyramidal", "donors": {"F": 2, "OH": 2, "O": 1}, "free_energy_above_it_with_no_outer_waters_kJ_per_mol": {"ωB97M-V": 12.0, "PBE0-D3(BJ)": 15.9, "r²SCAN-D4": 11.3, "LC-ωPBE-D3(BJ)": 13.1}}], "forms_compared_with_outer_waters": {"about": "Each is from its own search, and as DFT left it. Their free energies are by ωB97M-V and the learned potential's vibrations, and are unsure by about 10 kJ/mol. ", "forms": [{"form": "[SiO₂F₂]²⁻", "spin": "singlet", "shape": "tetrahedral", "donors": {"F": 2, "O": 2}, "free_energy_kJ_per_mol": 0}, {"form": "[SiF₂(OH)₄]²⁻", "spin": "singlet", "shape": "octahedral", "donors": {"F": 2, "OH": 4}, "free_energy_kJ_per_mol": 32}]}, "its_clusters_with_outer_waters": [{"hydrogen_bonds_given_to_the_outer_waters": 0, "hydrogen_bonds_taken_from_them": 7, "ωB97M-V_charge_on_them_e": -0.62, "B3LYP-D4_bonds_to_the_centre_Å": {"F": [1.637, 1.638], "O": [1.582, 1.594]}, "ωB97M-V_chemical_potential_less_that_with_no_outer_waters_kJ_per_mol": -76.2}]}, {"species": "HF", "spin": "singlet", "most_positive_proton": {"on": "F", "ωB97M-V_charge_e": 0.511, "B3LYP-D4_bond_length_Å": 0.936}, "ωB97M-V_most_negative_donor's_charge_e": -0.51, "ωB97M-V_levels_eV": {"highest filled": -14.327, "lowest empty": 2.126}, "ωB97M-V_dipole_D": 2.17, "ωB97M-V_SMD_solvation_energy_kJ_per_mol": -17.9, "CCSD_T1_diagnostic": 0.01, "B3LYP-D4_zero_point_energy_kJ_per_mol": 23.4, "symmetry_number": 1, "searched": {"relaxations by the learned potential": 88, "constitutions ranked by DFT": 1, "forms that DFT began to relax": 1}, "its_clusters_with_outer_waters": [{"hydrogen_bonds_given_to_the_outer_waters": 1, "hydrogen_bonds_taken_from_them": 2, "ωB97M-V_charge_on_them_e": 0.17, "ωB97M-V_chemical_potential_less_that_with_no_outer_waters_kJ_per_mol": -12.1}, {"hydrogen_bonds_given_to_the_outer_waters": 1, "hydrogen_bonds_taken_from_them": 1, "ωB97M-V_charge_on_them_e": 0.16, "ωB97M-V_chemical_potential_less_that_with_no_outer_waters_kJ_per_mol": -9.1}, {"hydrogen_bonds_given_to_the_outer_waters": 1, "hydrogen_bonds_taken_from_them": 2, "ωB97M-V_charge_on_them_e": 0.17, "ωB97M-V_chemical_potential_less_that_with_no_outer_waters_kJ_per_mol": -8.6}]}, {"species": "[SiF₃(OH)₃]²⁻", "spin": "singlet", "coordination_number": 6, "shape": "octahedral", "opposite_each_other": ["F and F", "F and OH", "OH and OH"], "bonds_to_the_centre": [{"donor": "F", "B3LYP-D4_lengths_Å": [1.741, 1.744, 1.762], "ωB97M-V_bond_orders": [0.47, 0.46, 0.45]}, {"donor": "OH", "B3LYP-D4_lengths_Å": [1.767, 1.781, 1.782], "ωB97M-V_bond_orders": [0.57, 0.55, 0.56]}], "ωB97M-V_charges_e": {"Si": 1.91, "F, on average": -0.68, "OH, on average": -0.62}, "most_positive_proton": {"on": "O", "ωB97M-V_charge_e": 0.373, "B3LYP-D4_bond_length_Å": 0.966}, "ωB97M-V_levels_eV": {"highest filled": -9.761, "lowest empty": 0.957}, "ωB97M-V_dipole_D": 3.35, "ωB97M-V_SMD_solvation_energy_kJ_per_mol": -929.2, "CCSD_T1_diagnostic": 0.0133, "B3LYP-D4_zero_point_energy_kJ_per_mol": 128.2, "symmetry_number": 2, "searched": {"relaxations by the learned potential": 352, "constitutions ranked by DFT": 4, "forms that DFT began to relax": 8}, "B3LYP-D4_harmonic_wavenumbers_cm⁻¹": "178 221 237 247 264 311 374 380 381 396 424 430 435 446 574 597 626 655 898 922 932 3832 3835 3836", "B3LYP-D4_atoms_Å": "Si 0.000 0.000 0.000; F -0.801 1.232 0.934; F -0.422 0.880 -1.446; F 0.488 -0.753 1.516; O 0.723 -1.322 -0.948; O 1.523 0.924 0.014; O -1.534 -0.877 -0.003; H 1.632 -1.087 -1.175; H 2.007 0.730 0.827; H -1.424 -1.717 -0.465", "its_clusters_with_outer_waters": [{"hydrogen_bonds_given_to_the_outer_waters": 2, "hydrogen_bonds_taken_from_them": 9, "ωB97M-V_charge_on_them_e": -0.6, "B3LYP-D4_bonds_to_the_centre_Å": {"F": [1.732, 1.732, 1.742], "OH": [1.765, 1.771, 1.791]}, "ωB97M-V_chemical_potential_less_that_with_no_outer_waters_kJ_per_mol": -37.8}], "the_first_cluster's_B3LYP-D4_atoms_Å": "Si 0.000 0.000 0.000; F -0.320 1.702 0.051; F 0.111 0.095 -1.736; F -0.049 -0.065 1.730; O 0.259 -1.771 -0.053; O 1.736 0.316 0.058; O -1.753 -0.231 -0.098; H 0.933 -2.007 -0.708; H 2.141 0.136 0.929; H -1.995 -1.129 -0.374; O -4.017 2.933 0.657; H -3.731 2.530 -0.196; H -3.170 3.149 1.112; O 2.153 0.411 -3.481; H 1.357 0.295 -2.914; H 1.821 0.454 -4.389; O 3.266 -0.618 2.311; H 3.993 -0.842 1.688; H 2.689 -1.416 2.320; O 3.168 -1.366 -1.434; H 3.115 -0.972 -2.323; H 2.626 -0.736 -0.878; O -1.526 3.250 1.917; H -1.633 2.587 2.634; H -1.042 2.743 1.229; O -3.717 0.299 1.724; H -3.993 1.195 1.436; H -2.984 0.079 1.092; O 1.449 -2.736 2.176; H 0.976 -2.395 1.368; H 1.846 -3.575 1.898; O -1.768 0.964 3.578; H -1.057 0.581 3.023; H -2.576 0.714 3.068; O 5.227 -1.169 0.350; H 4.581 -1.280 -0.392; H 5.644 -2.038 0.454; O 2.884 2.298 -1.388; H 2.457 1.633 -0.788; H 2.776 1.884 -2.264; O -1.929 -3.209 -0.608; H -1.059 -2.787 -0.371; H -2.272 -3.560 0.227; O -3.069 1.574 -1.597; H -3.778 1.088 -2.043; H -2.565 0.882 -1.084"}], "run_times": ["a search by a learned potential (OrbMol-v2, with a cheap continuum), with single points by B3LYP-D4 in C-PCM water in PySCF, 4 runs (2 to 11 atoms): 18 to 99 s each on 8 vCPUs (AMD EPYC).", "relaxation of the likeliest forms by B3LYP-D4 in C-PCM water, in PySCF, 4 runs (2 to 11 atoms): 16 to 171 s each on 4 vCPUs (AMD EPYC, Intel Xeon).", "a search by a learned potential (OrbMol-v2, with a cheap continuum), with single points and forces by B3LYP-D4 in C-PCM water in PySCF, 2 runs (10 to 11 atoms): 68 to 76 s each on 8 vCPUs (Intel Xeon).", "vibrations by B3LYP-D4 in C-PCM water, in PySCF, 6 runs (2 to 11 atoms): 5 to 187 s each on 4 vCPUs (AMD EPYC, Intel Xeon).", "def2-TZVPD single points in PySCF, in four functionals in SMD water, and in ωB97M-V also in C-PCM and a vacuum, 10 runs (2 to 11 atoms): 9 to 159 s each on 4 vCPUs (AMD EPYC).", "a search of outer waters by a learned potential (OrbMol-v2, with a cheap continuum), 6 runs (38 to 47 atoms): 374 to 1,073 s each on 32 vCPUs (AMD EPYC, Intel Xeon).", "relaxation with outer waters by B3LYP-D4 in C-PCM water, in PySCF, 6 runs (38 to 47 atoms): 313 to 613 s each on 16 vCPUs (AMD EPYC, Intel Xeon).", "def2-TZVPD single points in PySCF, in three functionals in SMD water, 3 runs (41 to 47 atoms): 508 to 753 s each on 16 vCPUs (AMD EPYC, Intel Xeon).", "vibrations with outer waters by B3LYP-D4 in C-PCM water, in PySCF, 6 runs (38 to 46 atoms): 856 to 1,238 s each on 32 vCPUs (AMD EPYC, Intel Xeon).", "def2-TZVPD single points in PySCF, in three functionals in SMD water, 3 runs (38 atoms): 551 to 857 s each on 8 vCPUs (AMD EPYC, Intel Xeon)."]}